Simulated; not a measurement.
{"property": "formation energy and charge levels of a defect in a 2D semiconductor or insulator", "host": "monolayer GaS (GaSe type)", "formula": "GaS", "defect": "Cl on a site of S", "symbol": "Cl_S", "series": ["Atoms on a site of S, in monolayer GaS, with what is put in changing", "Monolayers with Cl on the site of an anion, with the host changing"], "method": "Plane-wave PAW DFT in our DFT code, on a free-standing monolayer that repeats only in its plane, with no symmetry and no vibrations. r²SCAN+rVV10 made 60 rough relaxations in a cell of 48 sites at one k-point, from different sites, remade bonds, random moves and net spins, and from the lowest neutral shapes among 120 relaxations in the learned potential PET-MAD and in another. r²SCAN+rVV10 relaxed the lowest few at each charge in the main cell of 144 sites at Γ, and HSE06, which has no dispersion here, relaxed the lowest few of those, and each charge's shape at the next. r²SCAN+rVV10 also tried HSE06's lowest. rev-vdW-DF2 relaxed only r²SCAN+rVV10's lowest, or failing that HSE06's. Each of these three functionals has its own lattice, which is held. Forces were brought under 0.025 eV/Å. The charges from −2 to +2 were tried. The screened hybrid is a single point on HSE06's structure. It is r²SCAN with a share of exact exchange that follows the sheet's calculated screening, from 15% at short range to 100% at long range. Spin–orbit coupling is only in the values that name it, which are single points with any moment along the normal. Each listed charge's lowest state in the main cell was tested by our DFT code's search for lower electronic states. A charged cell is corrected to a lone defect by our own form of the dielectric-slab correction (after Komsa and others, Phys. Rev. X 4, 031044), with r²SCAN+rVV10's static polarisabilities and the far atoms' potentials.", "lab_check_and_known_error": "This kind missed its lab check for levels, sites and ionisation energies, and passed it for the type of doping. The levels were measured by tunnelling in Mo and W dichalcogenides on substrates, while these sheets are free, and are themselves uncertain by 0.1 to 0.35 eV. With spin–orbit shifts added, HSE06's one-electron levels missed 21 measured depths by 0.30 eV on average (14% of the gap, against a mark of 10%), mostly by being shallower, and ordered 87% of clearly different pairs rightly. Its charge transition levels missed 12 by 0.29 eV (15%), the screened hybrid's by 0.27 (14%), and both ordered only 55% rightly. HSE06 had the measured type of doping in 24 of 26 cases, and the site, shape or spin in 10 of 14, some of them measured on thicker crystals, and two hosts' ionisation energies missed by 3% on average. Before doubtful measurements were set aside those were 25 of 29, 10 of 15 and, for three hosts, 6%. No formation energy was checked against a measurement. In r²SCAN+rVV10, and mostly in Mo and W dichalcogenides, a cell about twice as large moved formation energies and levels by 0.02 eV on average (under 1% of the mean energy or gap), though a shallow carrier's can move by 0.2. In that functional VASP repeated 49 formation energies to 0.02 eV on average (0.7% of their mean size), and 99 levels to under 0.01 eV (0.3% of the gap). In 59 cases from across this kind, a search with three times the starts found an HSE06 state that was over 0.1 eV lower (4% of a typical gap) at 10 of 195 charges, by up to 0.85 eV, though at none in a Mo or W dichalcogenide.", "definitions": "A defect counts as named while its guests stay near their sites and no other atom leaves its own by most of a bond. Other defects of the same atoms, such as swaps, weren't searched in full. Charge transition levels are thermodynamic, between the lowest shapes and spins found at each charge, and include the weakly screened energy of charging a sheet in vacuum. Of the band gaps, only the screened hybrid's and G₀W₀'s have that energy too, so a level just beyond another method's edge (a negative depth) can be inside a free sheet's gap. The screened hybrid's depths can be a few tenths of an eV too large, as its gap is mostly wider than G₀W₀'s and lacks spin–orbit coupling. A substrate or a dielectric would narrow the gap, and make donors and acceptors shallower. A carrier spreads over the cell if its mean weight on the outer half of the atoms is over 60% of that on all. A charge that is only such a carrier isn't counted, and a method that doesn't hold a charge has no value for its levels. A defect that is positive at mid-gap acts as a donor, and one that is negative as an acceptor, while a neutral one may still be a deep trap. There two charges are given where a level lies within 0.1 eV, and a neutral defect's spread carrier counts as given up. The screening length is 2π times the in-plane polarisability. One-electron levels are Kohn–Sham eigenvalues above that method's valence band, aligned by the far atoms with no charge correction. They're among the ten bands on either side of the last filled one, less those that spread over the cell. Without spin or spin–orbit coupling each holds two electrons. HSE06's solid reservoirs have r²SCAN+rVV10's cells, which are scaled to its own minimum unless they hold layers, chains or molecules. In a limit that is rich in one of the host's elements, the monolayer sets the other's, and no further compound is considered. A method in which the monolayer is unstable against its elements has no such limits. Heights count from the bent sheet, and nearest atoms are in Å from the defect's middle, with z along the normal. Moments are Hirshfeld's. A small v is a vacancy.", "notes": ["At the charge +2, r²SCAN+rVV10 didn't hold a further hole at the defect.", "In r²SCAN+rVV10 the level to the charge -2 lies well inside the conduction band, and isn't listed."], "host_values": {"lattice_constants_Å": {"HSE06": [3.598], "r²SCAN+rVV10": [3.577], "rev-vdW-DF2": [3.61]}, "bonds_in_HSE06_Å": {"Ga–S": [2.33], "Ga–Ga": [2.46]}, "band_gap_eV": {"HSE06": 3.24, "screened hybrid": 4.29, "r²SCAN+rVV10": 2.81, "rev-vdW-DF2": 2.43, "r²SCAN+rVV10 with spin–orbit coupling": 2.8, "G₀W₀ from r²SCAN, on HSE06's structure": 4.25}, "valence_band_from_the_vacuum_eV": {"HSE06": -6.78, "screened hybrid": -7.34, "r²SCAN+rVV10": -6.49, "rev-vdW-DF2": -6.45, "r²SCAN+rVV10 with spin–orbit coupling": -6.49}, "static_screening_length_in_r²SCAN+rVV10_Å": 32.8, "carriers_trapped_by_the_perfect_sheet": {"about": "In the same cells and methods, the sheet with no defect was searched for a pair of holes or of electrons that traps itself, from joined atoms and broken bonds, and in HSE06 for a single carrier, from a few distortions. A positive depth means that they are lower trapped than in the band, and a negative one that the state is metastable. No barrier to trapping was calculated, and none of this was checked against a measurement.", "states": [{"carriers": "two electrons", "structure_in_HSE06": "Of the host's atoms, these have drawn together: Ga–Ga from 4.36 to 2.71 Å. Of the host's atoms, these have drawn apart: Ga–S from 2.33 to 3.26 Å and Ga–S from 2.33 to 3.27 Å.", "transition": "(0/-2)", "below_the_conduction_band_eV": {"HSE06": -0.64, "screened hybrid": -0.13, "r²SCAN+rVV10": -0.77}}, {"carriers": "a hole", "structure_in_HSE06": "No bond is made or broken. The largest moment is 0.12 μB, on Ga.", "transition": "(+1/0)", "above_the_valence_band_eV": {"HSE06": -0.27, "screened hybrid": 0.25}}, {"carriers": "two holes", "structure_in_HSE06": "Of the host's atoms, these have drawn apart: Ga–Ga from 2.46 to 4.32 Å.", "transition": "(+2/0)", "above_the_valence_band_eV": {"HSE06": -0.43, "screened hybrid": 0.01, "r²SCAN+rVV10": -0.83}}]}, "formation_energy_eV_per_formula_unit": {"HSE06": -1.55, "r²SCAN+rVV10": -1.46, "rev-vdW-DF2": -1.28}}, "formation_energy_when_neutral_eV": {"from Cl₂ gas and α-S": {"HSE06": 1.4, "r²SCAN+rVV10": 1.16, "rev-vdW-DF2": 1.06}, "on the two limits": "They are lower bounds, since a guest's own compounds with the host's elements may form first, which can raise them by several eV.", "Ga-rich, with Cl from Cl₂ gas": {"HSE06": -0.15, "r²SCAN+rVV10": -0.3, "rev-vdW-DF2": -0.22}, "S-rich, with Cl from Cl₂ gas": {"HSE06": 1.4, "r²SCAN+rVV10": 1.16, "rev-vdW-DF2": 1.06}}, "charge_with_the_Fermi_level_at_mid_gap": {"HSE06": "+1", "screened hybrid": "+1", "r²SCAN+rVV10": "+1", "rev-vdW-DF2": "+1"}, "charges_stable_within_the_gap": {"HSE06": [1, 0, -1], "screened hybrid": [1, 0, -1]}, "charge_transition_levels": [{"transition": "(+1/0)", "from_the_vacuum_eV": {"HSE06": -4.61, "screened hybrid": -4.67, "r²SCAN+rVV10": -4.65, "rev-vdW-DF2": -4.77, "r²SCAN+rVV10 with spin–orbit coupling": -4.65}, "above_the_valence_band_eV": {"HSE06": 2.17, "screened hybrid": 2.67, "r²SCAN+rVV10": 1.84, "rev-vdW-DF2": 1.68, "r²SCAN+rVV10 with spin–orbit coupling": 1.84}, "below_the_conduction_band_eV": {"HSE06": 1.07, "screened hybrid": 1.63, "r²SCAN+rVV10": 0.96, "rev-vdW-DF2": 0.75, "r²SCAN+rVV10 with spin–orbit coupling": 0.96}}, {"transition": "(0/-1)", "from_the_vacuum_eV": {"HSE06": -4.38, "screened hybrid": -4.34, "r²SCAN+rVV10": -4.4, "rev-vdW-DF2": -4.7, "r²SCAN+rVV10 with spin–orbit coupling": -4.4}, "above_the_valence_band_eV": {"HSE06": 2.39, "screened hybrid": 3.0, "r²SCAN+rVV10": 2.09, "rev-vdW-DF2": 1.74, "r²SCAN+rVV10 with spin–orbit coupling": 2.09}, "below_the_conduction_band_eV": {"HSE06": 0.84, "screened hybrid": 1.3, "r²SCAN+rVV10": 0.71, "rev-vdW-DF2": 0.69, "r²SCAN+rVV10 with spin–orbit coupling": 0.71}}], "agreement_of_the_methods": "HSE06, r²SCAN+rVV10 and rev-vdW-DF2 agree on the sign of the formation energy from the elements, and span 0.34 eV, or 24% of the largest. HSE06, screened hybrid, r²SCAN+rVV10 and rev-vdW-DF2 agree on its charge at mid-gap. From the vacuum, the 4 functionals' (+1/0) levels span 0.16 eV, or 5% of HSE06's gap. From the vacuum, the 4 functionals' (0/-1) levels span 0.36 eV, or 11% of HSE06's gap.", "states": [{"charge": 1, "method": "HSE06", "net_spin_μB": 0, "structure": "One Cl lies 0.10 Å inwards from a site of S, with 3 Ga at 2.51 Å.", "Bader_charges_e": ["Cl -0.63"], "one_electron_levels_in_the_gap_eV": {"HSE06": ["2.87: empty, 64% on Ga, 31% on S, 6% on Cl"], "r²SCAN+rVV10 with spin–orbit coupling": ["2.43 (×2): empty", "2.79 (×4): empty"]}, "charge_correction_eV": 0.78, "nearest_atoms": ["Cl 0.00 0.00 2.16", "Ga 1.98 1.14 1.14", "Ga 0.00 -2.29 1.13", "Ga -1.99 1.15 1.13", "S 1.80 3.12 2.29", "S -1.80 -3.12 2.29", "S -3.60 0.00 2.29", "S -1.80 3.12 2.29", "S 1.80 -3.12 2.29", "S 3.60 0.00 2.30"]}, {"charge": 0, "method": "HSE06", "net_spin_μB": 1, "structure": "One Cl lies 0.15 Å sideways from a site of S, with 2 Ga at 2.38 Å. From it, that site's other neighbours are 1 Ga at 3.28 Å.", "largest_moments_μB": ["Ga 0.29", "Ga 0.09", "Ga 0.06", "Ga 0.06", "S 0.06"], "Bader_charges_e": ["Cl -0.63"], "one_electron_levels_in_the_gap_eV": {"HSE06": ["1.92: up, filled, 66% on Ga, 32% on S", "2.90: down, empty, 64% on Ga, 34% on S"], "r²SCAN+rVV10 with spin–orbit coupling": ["1.73: filled", "2.44: empty", "2.75: empty"]}, "nearest_atoms": ["Cl 0.00 0.00 2.25", "Ga 1.78 1.14 1.16", "Ga -0.10 -2.11 1.16", "Ga -2.59 1.50 0.91", "S 3.49 0.07 2.28", "S 1.69 -3.06 2.28", "S 1.66 3.17 2.27", "S -1.91 -3.03 2.27", "S -1.92 3.21 2.33", "S -3.74 0.06 2.33"], "next_states_found": [{"higher_by_eV": {"HSE06": 0.09}, "net_spin_μB": 1, "structure": "One Cl lies 0.36 Å outwards and 0.42 Å sideways from a site of S, with 2 Ga at 2.40 Å. From it, that site's other neighbours are 1 Ga at 3.06 Å."}]}, {"charge": -1, "method": "HSE06", "net_spin_μB": 0, "structure": "One Cl lies 1.05 Å outwards and 0.77 Å sideways from a site of S, with 1 Ga at 2.25 Å. From it, that site's other neighbours are 2 Ga at 3.21 Å. Of the host's atoms, these have drawn together: Ga–Ga from 3.60 to 2.66 Å.", "Bader_charges_e": ["Cl -0.64"], "one_electron_levels_in_the_gap_eV": {"HSE06": ["0.08: filled, 64% on S, 36% on Ga", "0.18: filled, 64% on S, 36% on Ga", "1.16: filled, 61% on Ga, 32% on S, 7% on Cl"], "r²SCAN+rVV10 with spin–orbit coupling": ["0.07 (×2): filled", "0.19 (×2): filled", "1.09 (×2): filled"]}, "charge_correction_eV": 0.8, "nearest_atoms": ["Cl 0.34 0.19 3.41", "Ga -0.64 -1.90 1.19", "Ga -1.97 0.40 1.19", "Ga 1.49 0.86 1.61", "S 3.44 -0.18 2.36", "S 1.56 3.07 2.36", "S -2.05 2.67 2.25", "S 1.29 -3.11 2.25"], "next_states_found": [{"higher_by_eV": {"HSE06": 0.45}, "net_spin_μB": 0, "structure": "One Ga lies 0.45 Å inwards and 1.08 Å sideways from a site of Ga, with 2 S at 2.42 Å and 3 Ga at 2.42 and 2.80 (×2) Å. One Cl lies 0.16 Å sideways from a site of S, with 2 Ga at 2.36 Å. Those two sites are 2.33 Å apart."}]}], "lowest_neutral_shapes_of_the_search": [{"method": "r²SCAN+rVV10, roughly, in the small cell", "above_the_lowest_eV": 0.0, "net_spin_μB": 1, "structure": "One Cl lies 0.11 Å sideways from a site of S, with 2 Ga at 2.37 Å. From it, that site's other neighbours are 1 Ga at 3.24 Å."}, {"method": "r²SCAN+rVV10, roughly, in the small cell", "above_the_lowest_eV": 0.1, "net_spin_μB": 1, "structure": "One Cl lies 0.38 Å outwards and 0.39 Å sideways from a site of S, with 2 Ga at 2.39 Å. From it, that site's other neighbours are 1 Ga at 3.01 Å."}], "run_times": ["r²SCAN+rVV10 single point in our DFT code (48 atoms): 14 s on 4 vCPUs (AMD EPYC).", "r²SCAN+rVV10 rough relaxations of the search, up to eight in turn, in our DFT code, 15 runs (48 atoms): 84 to 1,688 s each on 4 vCPUs (AMD EPYC, Intel Xeon).", "relaxations with a learned potential, and not DFT (48 atoms): 10 s on one shared H100.", "relaxations with the learned potential PET-MAD, and not DFT (48 atoms): 118 s on 16 vCPUs (AMD EPYC).", "r²SCAN+rVV10 single point in our DFT code, 5 runs (144 atoms): 38 to 143 s each on 16 vCPUs (AMD EPYC, Intel Xeon).", "r²SCAN+rVV10 relaxation in our DFT code, 8 runs (144 atoms): 89 to 411 s each on 16 vCPUs (AMD EPYC, Intel Xeon).", "HSE06 single point in our DFT code (144 atoms): 14 s on one H200.", "HSE06 relaxation in our DFT code, 8 runs (144 atoms): 11 to 28 s each on one H200.", "HSE06 search for a lower electronic state in our DFT code, 3 runs (144 atoms): 29 to 39 s each on one H200.", "r²SCAN+rVV10 search for a lower electronic state in our DFT code, 4 runs (144 atoms): 182 to 264 s each on 16 vCPUs (AMD EPYC).", "screened hybrid single point in our DFT code (144 atoms): 35 s on one H200.", "screened hybrid single point with a search for a lower electronic state in our DFT code, 3 runs (144 atoms): 46 to 104 s each on one H200.", "rev-vdW-DF2 single point in our DFT code (144 atoms): 43 s on 16 vCPUs (AMD EPYC).", "rev-vdW-DF2 relaxation with a search for a lower electronic state in our DFT code, 3 runs (144 atoms): 100 to 244 s each on 16 vCPUs (AMD EPYC).", "r²SCAN+rVV10 spin–orbit single point in our DFT code (144 atoms): 12 s on one H200.", "r²SCAN+rVV10 spin–orbit single point with a search for a lower electronic state in our DFT code, 3 runs (144 atoms): 12 to 33 s each on one H200.", "HSE06 search for a lower electronic state in our DFT code (144 atoms): 1,187 s on 16 vCPUs (AMD EPYC)."]}